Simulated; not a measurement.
{"material": "amorphous SiO₂/largely crystalline HfO₂ with an oxide layer of 50% Gd and 50% Ho", "family": "dipole layers between amorphous silica and largely crystalline hafnia", "design": {"dopant": "Ho", "codopant": "Gd", "share": 50}, "added_cations_1e14_per_cm2": {"Gd": 3.63, "Ho": 3.63}, "method": "Learned potentials made this structure. NEP89 quenched the two films, and PET-MAD relaxed them, and then, with every mass set to 25 u, melted the middle of the stack at 5000 K, held it at 3200 K for 4.5 ps, cooled it to 1400 K in 9 ps and then to 100 K, and relaxed it. r²SCAN in VASP at 420 eV (PAW, Γ point, dipole correction) then relaxed it for up to 12 steps, towards 0.12 eV/Å. Atoms tagged 0 stayed where the potentials put them, and those tagged 2 moved as one body. A threshold shift is the vacuum step of a blank, which is the same stack with a layer of HfO₂, less this stack's. The learned potential is poor for open 4f shells, so it melted Y in place of Gd, and only the DFT relaxation tells the two apart. There Gd is trivalent, with its 4f electrons held in the core, so their levels are left out of the gap. The learned potential is poor for open 4f shells, so it melted Y in place of Ho, and only the DFT relaxation tells the two apart. There Ho is trivalent, with its 4f electrons held in the core, so their levels are left out of the gap. Our DFT code has no PAW file of Eu, Gd or Yb with 4f in the core, so VASP calculated these cells. The undoped ones are our DFT code's.", "check_against_measurements": "This method missed its check: for six elements, differences between mean shifts were 0.32 V off, where 0.25 was allowed and predicting no change gives 0.44. That supports a large change's direction, and not its size. The other quantities are unchecked. Measured with Gd alone, in other stacks: about −0.35 V from a cap of unknown dose, though +0.11 V without the gate's silicon overlayer (Caraveo-Frescas et al., Applied Physics Letters, 2012). No measured shift was compared for Ho.", "limits": "There is no silicon channel, gate metal or fixed charge, and the layer was put at the interface by hand. The potentials have no explicit long-range electrostatics. PET-MAD's energies favour large dipoles more than r²SCAN's do, so it probably exaggerates differences between layers. The slab's free faces can set its gap. The melt's height is fixed by an assumed volume for each oxide, which the added thickness mostly repeats.", "note": "This is one small glass. Its step scatters from glass to glass by 0.6 to 1.2 V, depending on the layer, so only the mean of many is a prediction. A state's shares are of its weight inside VASP's PAW spheres, and another division would give other shares.", "caution": "Some of these results are doubtful; see the notes after them.", "zero_of_the_shifts": "The blank only adds HfO₂ to HfO₂, which should shift nothing, yet its vacuum step lies 0.26 ± 0.05 V from that of the stack with no layer, for an unknown cause. So the zero of these shifts is unsure by about that much, and those from the blank were mostly more negative than the measured ones.", "threshold_shift_of_all_cells_V": {"mean": -0.358, "standard_error": 0.07, "cells": 127, "mean_from_the_stack_with_no_layer": -0.099}, "r2SCAN": {"vacuum_step_hafnia_less_silica_eV": -1.374, "slab_gap_eV": 3.758, "highest_filled_state_shares": {"O": 0.85, "Si": 0.0, "Hf": 0.01, "Ho": 0.05, "Gd": 0.08}, "lowest_empty_state_shares": {"O": 0.14, "Si": 0.0, "Hf": 0.86, "Ho": 0.0, "Gd": 0.0}, "threshold_shift_V": 0.49, "largest_force_left_eV_per_angstrom": 0.086, "dopants": {"Gd": {"effective_coordination_number": 4.58, "oxygen_bond_angstrom": 2.252, "share_of_its_oxygens_on_Si": 0.29, "share_of_its_oxygens_on_Hf": 0.59}, "Ho": {"effective_coordination_number": 4.74, "oxygen_bond_angstrom": 2.194, "share_of_its_oxygens_on_Si": 0.21, "share_of_its_oxygens_on_Hf": 0.74}}, "Si_O_Si_bridges": 45, "oxygens_on_one_Si": 6, "O_O_bonds": 0}, "structure_from_the_learned_potentials": {"cell_angstrom": [10.5, 10.5, 29.0], "elements": "O Si O O O O Si O O O Si O O Si O O Si Si Si O O Si O O O Si Si O Si O O O Si O O Si Si O O Si O Si O Si O O O O Si Si O O Si O O Si O O Si O O O O O O O Si O O O Si O O O Hf O O O O O Hf O O Hf O O Hf O O O Hf O O O Hf O O O Hf O Hf O O O O O O O O O O O Hf O O Hf Hf Hf O O Hf O O Hf Hf Hf Hf Hf Hf Hf O O O Hf Hf Hf O O O O O O Hf O Ho Ho O O Ho Gd O Gd O Ho Gd O O O Gd O O O O O", "tags": "01001000101100110111010010110011010010011000100000010010000101110110111111221222111211221221211221211122211212222211212222212122211111112111121211111111111111111111", "positions_angstrom": [[7.891, 5.193, 6.237], [9.345, 1.802, 10.272], [6.822, 0.282, 7.966], [1.609, 0.13, 7.917], [1.771, 2.046, 10.147], [0.536, 1.276, 5.795], [8.693, 3.921, 6.901], [8.406, 7.182, 7.938], [2.624, 7.373, 9.899], [0.491, 7.145, 7.83], [8.849, 4.666, 10.011], [7.818, 1.762, 9.775], [2.058, 3.404, 5.287], [9.74, 7.282, 8.877], [9.663, 6.1, 10.029], [7.028, 8.79, 9.774], [4.563, 2.6, 8.175], [5.918, 4.913, 14.159], [2.766, 3.379, 10.358], [7.329, 4.867, 10.539], [5.439, 8.671, 7.67], [9.914, 9.404, 11.039], [3.94, 5.146, 5.148], [1.858, 6.798, 5.557], [2.518, 4.788, 9.527], [4.308, 0.776, 5.847], [6.044, 5.66, 11.129], [7.411, 5.227, 14.669], [6.03, 9.64, 8.82], [7.02, 7.79, 5.764], [6.122, 9.61, 12.09], [4.316, 1.029, 12.234], [7.302, 1.797, 8.233], [9.827, 8.759, 9.541], [4.41, 7.724, 5.402], [0.564, 7.515, 6.234], [7.121, 8.561, 11.383], [9.622, 7.086, 5.606], [4.414, 2.258, 5.098], [4.726, 10.215, 11.464], [8.667, 8.742, 11.858], [1.221, 1.483, 8.719], [6.127, 2.892, 8.273], [3.434, 6.524, 5.884], [4.841, 5.882, 10.012], [3.928, 3.719, 7.221], [5.436, 10.142, 5.489], [4.317, 1.161, 7.438], [8.194, 6.815, 6.357], [3.628, 3.622, 5.632], [8.135, 2.38, 6.949], [2.206, 7.121, 12.584], [0.884, 2.815, 6.216], [3.536, 6.479, 7.494], [10.125, 1.439, 8.902], [1.424, 10.497, 6.295], [8.848, 4.271, 8.461], [2.868, 0.084, 5.559], [5.616, 8.594, 6.053], [9.724, 0.532, 11.22], [0.703, 9.109, 5.976], [5.546, 4.857, 12.509], [2.787, 3.648, 11.938], [4.959, 10.321, 9.833], [10.112, 3.799, 6.127], [4.101, 2.752, 9.696], [3.399, 6.128, 9.149], [1.507, 2.741, 7.732], [6.587, 7.069, 11.708], [0.922, 8.994, 11.486], [2.319, 8.122, 11.329], [3.541, 9.113, 11.642], [5.017, 3.385, 18.453], [8.251, 3.483, 18.066], [10.044, 0.618, 22.373], [8.296, 10.002, 22.086], [1.839, 8.836, 18.893], [6.544, 9.68, 23.897], [8.295, 7.278, 21.894], [8.292, 2.029, 21.886], [1.366, 4.773, 16.121], [4.45, 0.851, 18.004], [9.842, 5.01, 16.279], [4.793, 8.533, 23.475], [10.015, 5.976, 20.214], [9.867, 7.844, 14.817], [1.293, 8.534, 23.478], [1.292, 4.756, 22.088], [6.615, 8.609, 16.479], [4.793, 10.003, 22.083], [8.293, 3.28, 23.472], [6.544, 6.189, 20.284], [8.294, 4.754, 22.086], [9.956, 8.419, 19.652], [8.24, 7.3, 19.765], [3.044, 1.987, 23.842], [3.048, 7.238, 23.851], [1.409, 0.936, 18.167], [6.543, 5.867, 22.377], [2.976, 0.819, 20.289], [9.82, 4.666, 18.412], [6.784, 8.655, 19.425], [4.791, 4.755, 22.087], [6.54, 7.239, 23.845], [6.542, 1.988, 23.84], [3.141, 6.376, 20.198], [10.095, 3.344, 19.964], [4.79, 7.28, 21.891], [4.536, 8.888, 18.305], [4.791, 2.029, 21.886], [10.04, 1.986, 23.845], [1.293, 10.004, 22.085], [3.043, 0.618, 22.371], [1.29, 7.282, 21.896], [1.469, 5.805, 18.241], [10.39, 9.976, 18.5], [8.295, 8.532, 23.477], [3.458, 4.835, 18.609], [3.042, 9.68, 23.898], [1.29, 2.031, 21.888], [4.792, 3.28, 23.472], [10.045, 9.679, 23.901], [10.041, 7.237, 23.854], [1.213, 7.162, 19.748], [10.043, 5.87, 22.38], [1.253, 2.254, 19.714], [1.292, 3.282, 23.474], [6.545, 0.616, 22.37], [3.042, 5.87, 22.379], [6.463, 10.117, 17.775], [8.579, 6.42, 18.05], [2.932, 3.406, 19.932], [6.474, 1.427, 16.65], [4.683, 2.484, 16.551], [5.056, 7.49, 19.74], [4.573, 1.915, 19.792], [6.542, 4.428, 23.9], [0.683, 9.724, 16.636], [9.41, 1.99, 15.296], [10.221, 0.741, 20.162], [3.316, 4.208, 16.747], [10.042, 4.427, 23.902], [2.896, 10.002, 17.594], [3.041, 4.428, 23.902], [4.689, 7.495, 16.297], [2.954, 5.354, 13.454], [5.574, 3.48, 14.912], [8.466, 0.07, 18.161], [8.356, 1.934, 19.598], [2.753, 1.761, 13.44], [3.215, 8.976, 15.948], [7.926, 3.151, 15.907], [3.212, 1.486, 15.734], [8.484, 6.85, 15.834], [0.778, 1.397, 15.875], [0.834, 3.357, 17.698], [2.096, 6.394, 15.254], [1.769, 3.653, 14.534], [1.283, 8.598, 14.643], [9.553, 3.37, 10.778], [4.841, 6.042, 14.617], [6.38, 0.999, 20.077], [4.808, 6.275, 18.149], [1.374, 0.292, 14.052]]}, "structure_after_r2SCAN": {"cell_angstrom": [10.5, 10.5, 29.0], "elements": "O Si O O O O Si O O O Si O O Si O O Si Si Si O O Si O O O Si Si O Si O O O Si O O Si Si O O Si O Si O Si O O O O Si Si O O Si O O Si O O Si O O O O O O O Si O O O Si O O O Hf O O O O O Hf O O Hf O O Hf O O O Hf O O O Hf O O O Hf O Hf O O O O O O O O O O O Hf O O Hf Hf Hf O O Hf O O Hf Hf Hf Hf Hf Hf Hf O O O Hf Hf Hf O O O O O O Hf O Ho Ho O O Ho Gd O Gd O Ho Gd O O O Gd O O O O O", "tags": "01001000101100110111010010110011010010011000100000010010000101110110111111221222111211221221211221211122211212222211212222212122211111112111121211111111111111111111", "positions_angstrom": [[7.891, 5.193, 6.237], [9.34, 1.819, 10.275], [6.822, 0.282, 7.966], [1.609, 0.13, 7.917], [1.778, 2.046, 10.142], [0.536, 1.276, 5.795], [8.693, 3.921, 6.901], [8.406, 7.182, 7.938], [2.643, 7.423, 9.834], [0.491, 7.145, 7.83], [8.857, 4.675, 10.005], [7.815, 1.773, 9.774], [2.058, 3.404, 5.287], [9.74, 7.282, 8.877], [9.678, 6.106, 10.031], [7.037, 8.8, 9.768], [4.563, 2.6, 8.175], [5.701, 4.914, 13.947], [2.751, 3.407, 10.314], [7.327, 4.875, 10.482], [5.439, 8.671, 7.67], [9.898, 9.416, 11.008], [3.94, 5.146, 5.148], [1.858, 6.798, 5.557], [2.518, 4.819, 9.498], [4.308, 0.776, 5.847], [6.027, 5.669, 11.022], [7.2, 5.199, 14.435], [6.03, 9.64, 8.82], [7.02, 7.79, 5.764], [6.094, 9.562, 12.097], [4.344, 1.041, 12.173], [7.302, 1.797, 8.233], [9.816, 8.771, 9.513], [4.41, 7.724, 5.402], [0.564, 7.515, 6.234], [7.116, 8.547, 11.37], [9.622, 7.086, 5.606], [4.414, 2.258, 5.098], [4.72, 10.196, 11.455], [8.66, 8.745, 11.83], [1.221, 1.483, 8.719], [6.127, 2.892, 8.273], [3.434, 6.524, 5.884], [4.87, 5.931, 9.886], [3.928, 3.719, 7.221], [5.436, 10.142, 5.489], [4.317, 1.161, 7.438], [8.194, 6.815, 6.357], [3.628, 3.622, 5.632], [8.135, 2.38, 6.949], [2.139, 7.066, 12.454], [0.884, 2.815, 6.216], [3.536, 6.479, 7.494], [10.125, 1.459, 8.903], [1.424, 10.497, 6.295], [8.848, 4.271, 8.461], [2.868, 0.084, 5.559], [5.616, 8.594, 6.053], [9.714, 0.536, 11.201], [0.703, 9.109, 5.976], [5.425, 4.843, 12.313], [2.729, 3.678, 11.882], [4.94, 10.287, 9.825], [10.112, 3.799, 6.127], [4.09, 2.767, 9.687], [3.402, 6.156, 9.113], [1.507, 2.741, 7.732], [6.59, 7.048, 11.662], [0.902, 8.988, 11.449], [2.306, 8.126, 11.269], [3.505, 9.123, 11.652], [4.797, 3.442, 18.171], [8.0, 3.459, 17.819], [9.803, 0.658, 22.028], [8.055, 10.042, 21.741], [1.601, 8.855, 18.569], [6.303, 9.72, 23.553], [8.054, 7.318, 21.549], [8.05, 2.068, 21.542], [1.065, 4.773, 15.909], [4.193, 0.902, 17.731], [9.55, 4.969, 16.037], [4.552, 8.572, 23.13], [9.774, 6.008, 19.899], [9.643, 7.778, 14.626], [1.051, 8.574, 23.134], [1.051, 4.795, 21.744], [6.392, 8.634, 16.22], [4.552, 10.043, 21.739], [8.052, 3.319, 23.128], [6.294, 6.227, 19.955], [8.053, 4.793, 21.742], [9.716, 8.411, 19.26], [7.996, 7.33, 19.45], [2.803, 2.027, 23.497], [2.807, 7.278, 23.506], [1.175, 0.959, 17.862], [6.302, 5.907, 22.033], [2.734, 0.863, 19.969], [9.534, 4.66, 18.17], [6.551, 8.669, 19.11], [4.55, 4.795, 21.742], [6.299, 7.279, 23.501], [6.301, 2.027, 23.496], [2.907, 6.399, 19.868], [9.833, 3.353, 19.702], [4.548, 7.319, 21.546], [4.312, 8.951, 18.01], [4.55, 2.068, 21.542], [9.798, 2.026, 23.5], [1.052, 10.044, 21.741], [2.802, 0.658, 22.027], [1.049, 7.321, 21.551], [1.222, 5.816, 17.943], [10.172, 9.995, 18.178], [8.054, 8.571, 23.132], [3.241, 4.865, 18.301], [2.801, 9.72, 23.554], [1.048, 2.071, 21.544], [4.551, 3.319, 23.128], [9.804, 9.718, 23.557], [9.799, 7.276, 23.51], [0.972, 7.185, 19.411], [9.802, 5.909, 22.036], [0.999, 2.289, 19.392], [1.05, 3.322, 23.13], [6.304, 0.656, 22.026], [2.801, 5.91, 22.034], [6.229, 10.145, 17.502], [8.294, 6.39, 17.771], [2.682, 3.431, 19.592], [6.219, 1.436, 16.393], [4.43, 2.493, 16.304], [4.818, 7.52, 19.411], [4.326, 1.96, 19.481], [6.301, 4.468, 23.555], [0.458, 9.754, 16.332], [9.101, 1.936, 14.959], [9.993, 0.756, 19.835], [3.034, 4.158, 16.482], [9.801, 4.467, 23.558], [2.661, 10.051, 17.288], [2.8, 4.468, 23.557], [4.484, 7.574, 16.005], [2.756, 5.316, 13.388], [5.274, 3.494, 14.665], [8.234, 0.074, 17.87], [8.119, 1.908, 19.291], [2.626, 1.731, 13.229], [2.993, 9.002, 15.665], [7.664, 3.141, 15.641], [3.012, 1.434, 15.486], [8.223, 6.803, 15.593], [0.512, 1.448, 15.545], [0.56, 3.369, 17.465], [1.866, 6.369, 15.082], [1.47, 3.617, 14.353], [1.052, 8.588, 14.375], [9.554, 3.383, 10.786], [4.644, 6.06, 14.405], [6.132, 1.01, 19.748], [4.552, 6.332, 17.815], [1.147, 0.299, 13.753]]}, "notes_on_the_results": {"known_limit": "Where our DFT code holds a lanthanide's 4f shell in the core, it uses pslibrary's PAW files with an added f projector. That projector was set by agreement with VASP, so a repeat in VASP isn't wholly independent. "}, "run_times": ["melt and quench of 2 cells with the learned potential PET-MAD, 64 runs (164 atoms): 2,110 to 5,670 s each on 4 vCPUs (AMD EPYC, Intel Xeon).", "r²SCAN relaxation in VASP, 128 runs (164 atoms): 1,532 to 10,243 s each on 16 vCPUs (AMD EPYC, Intel Xeon).", "HSE06 single point in VASP, 4 runs (164 atoms): 1,679 to 2,540 s each on 16 vCPUs (AMD EPYC, Intel Xeon)."]}